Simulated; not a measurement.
{"formula": "C18H4F10N2O", "space_group": "P1", "property": "spin–orbit splittings at the band edges", "method": {"name": "r²SCAN with spin–orbit coupling", "program": "dft", "known_error": "In our tests on 11 semiconductors with no atom heavier than tellurium, r²SCAN's split-off energies were typically 5% under the measured ones (in Carrier and Wei, arXiv:cond-mat/0403409), while its gaps are usually too narrow, and its spin splittings have had only one test against measurement (Sakano et al., arXiv:1205.3005)."}, "notes": ["The bands, and so the gap, were made self-consistent with spin–orbit coupling, with no atom moved.", "Coordinates of k are in the reciprocal axes of the conventional cell."], "caution": "The crystal's structure or ground state is in some doubt; see the notes after the results.", "structure": {"cell": {"a": 4.608, "b": 6.406, "c": 13.433, "alpha": 76.92, "beta": 87.41, "gamma": 85.91}, "sites": [["C", "1a", 0, 0, 0], ["C", "1a", -0.0028, 0.4945, 0.7514], ["C", "1a", 0.0604, 0.7882, 0.9963], ["C", "1a", 0.0936, 0.2525, 0.2739], ["C", "1a", 0.1109, 0.6593, 0.6778], ["C", "1a", 0.1346, 0.5255, 0.3655], ["C", "1a", 0.2278, 0.4372, 0.2818], ["C", "1a", 0.2689, 0.6892, 0.9368], ["C", "1a", 0.4951, 0.7077, 0.1856], ["C", "1a", 0.6365, 0.7476, 0.8067], ["C", "1a", 0.7115, 0.7911, 0.1115], ["C", "1a", 0.7573, 0.9098, 0.7303], ["C", "1a", 0.7757, 0.0023, 0.0736], ["C", "1a", 0.7631, 0.5386, 0.8133], ["C", "1a", 0.7915, 0.2546, 0.4231], ["C", "1a", 0.879, 0.1623, 0.342], ["C", "1a", 0.9213, 0.4362, 0.4349], ["C", "1a", 0.9903, 0.8675, 0.6677], ["H", "1a", 0.111, 0.1321, 0.9539], ["H", "1a", 0.2869, 0.5141, 0.9544], ["H", "1a", 0.3703, 0.8301, 0.2168], ["H", "1a", 0.6715, 0.1392, 0.0982], ["O", "1a", 0.8849, 0.6591, 0.0642], ["N", "1a", 0.42, 0.8143, 0.868], ["N", "1a", 0.4444, 0.5066, 0.2096], ["F", "1a", 0.1033, 0.0256, 0.5984], ["F", "1a", 0.1194, 0.2964, 0.7636], ["F", "1a", 0.1686, 0.1634, 0.195], ["F", "1a", 0.2627, 0.6935, 0.384], ["F", "1a", 0.3352, 0.6182, 0.6184], ["F", "1a", 0.5853, 0.1698, 0.4892], ["F", "1a", 0.6463, 0.1103, 0.7175], ["F", "1a", 0.6627, 0.3745, 0.8835], ["F", "1a", 0.7493, -0.0082, 0.3282], ["F", "1a", 0.8423, 0.5219, 0.5142]], "relaxed_in": "r²SCAN+rVV10", "starting_structure": "a measured one from the Crystallography Open Database"}, "values": {"r²SCAN_gap_without_the_coupling_eV": 1.84, "r²SCAN_gap_with_the_coupling_eV": 1.84, "valence_top_at": "near k = (0.33, 0.25, 0.62)", "conduction_bottom_at": "zone-boundary point k = (0.5, 0, 0.5)", "valence_spin_splitting_meV": 0, "conduction_spin_splitting_meV": 0, "conduction_spin_splitting_coefficient_α_eV_Å": "under 0.05"}, "ground_state": {"method": "r²SCAN+rVV10", "program": "dft", "energy_above_hull_meV_per_atom": 379, "magnetic_order": "none"}, "notes_on_the_results": {"notes": ["Without the coupling, neither edge is a threefold level that lies clear of the other bands, so no split-off energy is given.", "Spins at the valence edge: the band's two branches lie within 1 meV of each other. The edge is a valley away from the k-points at which time reversal makes them meet, so it has no linear coefficient.", "Spins at the conduction edge: the band's two branches lie within 1 meV of each other. Near the zone-boundary point k = (0.5, 0, 0.5) they have no splitting that is linear in k, or one with a coefficient under 0.05 eV Å.", "The remaining notes are on the crystal's structure and ground state.", "Its volume ends 8% smaller than in the measured structure from which it began. The calculation leaves out thermal and zero-point expansion.", "In our tests on crystals of molecules, so narrow a gap in r²SCAN+rVV10 was typically 25 to 40% narrower than HSE06's, which may itself be too narrow."]}, "run_times": {"this_property": ["r²SCAN single point, 2 runs (35 atoms): 9 s (30 k-points) and 22 s (120 k-points) on 16 vCPUs (AMD EPYC).", "r²SCAN single point with band energies, 3 runs (35 atoms, 30 k-points): from 10 s (bands at 15 k-points) to 51 s (bands at 52 k-points) on 16 vCPUs, summing to 83 s.", "r²SCAN+SOC single point with band energies (35 atoms, 30 k-points, with a search for the band edges over many further k-points): 1.8 min on 16 vCPUs (AMD EPYC).", "Together these used 59 vCPU-minutes."]}}